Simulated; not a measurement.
{"material": "a (110) superlattice of perovskite SrTiO₃ and BaTiO₃, with 1 and 1 planes of cations in turn, stress-free", "wanted": "its permittivity, soft modes and gap, as a capacitor's dielectric", "series": ["a (hkl) superlattice of perovskite SrTiO₃ and BaTiO₃, with 1 and 1 planes of cations in turn, stress-free: the layers' plane changes", "a (110) superlattice of perovskite SrTiO₃ and another oxide, with 1 and 1 planes of cations in turn, stress-free: that oxide changes", "a (110) superlattice of perovskite SrTiO₃ and BaTiO₃, stress-free: the number of planes of each changes"], "method": "Plane-wave PAW DFT in VASP 6.6.1 (a patched build, r10), at 0 K and without spin, in a neutral periodic cell, Sr₄Ba₄Ti₈O₂₄. It has a cutoff of 600 eV, mostly the GW potentials, a correction for Pulay stress, and 8 k-points, moved a quarter of a step off Γ. The learned potential PET-MAD searched for distortions from 34 shaken starts, and PBEsol relaxed its lowest minimum. Each functional relaxed the atoms and the lattice itself, and went on downhill wherever a vibration at Γ was unstable, alone or with a strain, whose stiffness was taken from the learned potential. So only distortions with this cell's period were tried. Force constants are by central differences: along all 117 directions in PBEsol, and along the soft and polar ones (14 in r²SCAN+rVV10 and 14 in the LDA) in the others, with PBEsol's between the rest. Optical permittivities and Born charges are by perturbation theory, which VASP doesn't have for meta-GGAs. So each permittivity that is labelled r²SCAN+rVV10 has that functional's structure and forces, but PBEsol's optical part and Born charges on that structure. For fields of 1 MV/cm, the atoms are relaxed at fixed strain under the field's forces on their zero-field Born charges, with the symmetry that the field leaves. Gaps are on a finer mesh through Γ. A hybrid's is for the r²SCAN+rVV10 structure, as PBEsol's gap there plus the hybrid's change from it on a coarse mesh. The dielectric-dependent hybrid is PBE0 with its share of exact exchange set to 1 over PBEsol's mean optical permittivity there.", "definitions": "Permittivities are relative and at fixed strain, for one domain with classical ions at 0 K, and have no part from moving walls, hopping defects or carriers. a, b and c are the conventional axes of the ideal perovskite structure, as this cell deforms them. Where it shears them, values along a, b and c are along the three perpendicular directions that lie nearest to them. A mean is a third of the trace. A numerical range is for every force constant being 0.1 eV/Å² stiffer or softer, and a permittivity is given as over a value where a direction that carries a dipole is too flat to resolve. The permittivity between two fields is the change in electric displacement over the change in field, each applied to the relaxed cell. An axis's soft mode is the lowest transverse vibration that gives at least a tenth of the ions' permittivity along it, or else the one that gives most. Where several give about a tenth, a slight change in the forces can change which that is. A negative frequency is an imaginary one. A polar distortion is one that allows a polarisation which the ions on their ideal sites wouldn't, and may be only a dopant's off-centring. Shifts are from the nearest ideal sites, less the anions' mean shift. Their polarisation has no part from the electrons, and includes that of the atoms that move around a dopant or vacancy, which isn't ferroelectricity. Space groups hold within 0.012 Å, and coordinations are Hoppe's effective ones. A cell's framework is the bonds of the cations on Ti's sites, up to 1.3 times each one's mean length. The cell counts as its phase while it keeps most of the ideal framework's bonds, gains few others, and keeps roughly its shape, so it may be tilted, distorted, or rebuilt around a dopant.", "known_errors": ["Against measurements, where the first method is judged by marks that were set beforehand. In these checks alone, a cell with any polar distortion counts as having a 1/ε of 0, since none of the measured crystals is ferroelectric.", "1/ε of titanates and KTaO₃ at room temperature, in r²SCAN+rVV10, PBEsol and the LDA: 5 values are off by a mean 46%, 61% and 32%, or with signs −43%, −61% and −12% (mark 20%). That misses. Scored again afterwards, with each polar cell's own permittivity: 5 values are off by a mean 36%, 42% and 32%, or with signs −33%, −41% and −12%.", "1/ε of rutile, titanates and BaZrO₃ under 50 K, in r²SCAN+rVV10, PBEsol and the LDA: 6 values are off by a mean 32%, 49% and 31%, or with signs −27%, −49% and −2.7% (mark 20%). That misses.", "1/ε between undoped oxides or their axes, in r²SCAN+rVV10, PBEsol and the LDA: 20 changes are off by 23%, 24% and 26% of their mean size (mark 50%); the sign is right in 20, 20 and 20 of 20 (mark 80%). That passes. Scored again afterwards, with each polar cell's own permittivity: 20 changes are off by 24%, 26% and 26% of their mean size; the sign is right in 20, 19 and 20 of 20.", "Whether a crystal, alloy or strained film is ferroelectric when cold, in r²SCAN+rVV10, PBEsol and the LDA: it's right in 17, 15 and 17 of 19 (mark 80%). That passes.", "SrTiO₃'s permittivity between ±1 MV/cm at room temperature, from a fit that is probably extrapolated, and which of two directions in rutile a field lowers more, in r²SCAN+rVV10, PBEsol and the LDA: 1 value is off by 39%, 54% and 17%, or with signs 39%, 54% and 17% (mark 30%); the sign is right in 1, 1 and 1 of 1 (mark 100%). That misses.", "Undoped oxides' soft modes at room temperature, in r²SCAN+rVV10, PBEsol and the LDA: 11 values are off by a mean 17%, 27% and 15%, or with signs −14%, −27% and −9% (mark 15%). That misses.", "Undoped oxides' lattice constants at room temperature, in r²SCAN+rVV10, PBEsol and the LDA: 12 values are off by a mean 0.2%, 0.3% and 1.2%, or with signs −0.2%, −0.3% and −1.2% (mark 0.5%). That passes.", "Undoped oxides' optical permittivity, which for the first method is PBEsol's on its structure, in r²SCAN+rVV10, PBEsol and the LDA: 7 values are off by a mean 15%, 16% and 15%, or with signs 15%, 16% and 15% (mark 10%). That misses.", "Undoped oxides' gaps, mostly optical ones, in HSE06, the dielectric-dependent hybrid, r²SCAN+rVV10, PBEsol and the LDA: 18 values are off by a mean 8%, 6%, 29%, 42% and 40%, or with signs −2.6%, 3.0%, −29%, −42% and −40% (mark 10%); 11 changes are off by 38%, 20%, 38%, 48% and 43% of their mean size (mark 50%); the sign is right in 10, 11, 10, 9 and 10 of 11 (mark 80%). That passes.", "No superlattice has a check against measurements.", "Undoped SrTiO₃ is slightly ferroelectric here in r²SCAN+rVV10 and PBEsol, but not in the LDA, so a change that undoes this can raise its permittivity. The real crystal isn't polar even when cold, because of its ions' quantum motion, which is left out here.", "A ferroelectric cell's permittivity is that of one frozen domain. So a dopant or strain that makes it more polar can lower it here, and yet raise it at room temperature, by bringing the Curie point nearer. No such permittivity has a check against measurements.", "A finer k-mesh moved a soft mode's force constant by up to 0.1 eV/Å² in rutile, anatase and SrTiO₃, which is about 3% of a permittivity of 100, and 30% of one of 1,000. Equivalent axes can differ by as much. Four cases were repeated whole on finer meshes, which moved their gaps by under 1%.", "In the first 63 repeats in Quantum ESPRESSO, with other potentials, PBEsol's 1/ε differed by a median 3%. Soft crystals differed more: KTaO₃'s permittivity was about 330 here and 2,500 there, and BaO's 109 and 75.", "The learned potential slightly favours polar forms. Of the first 135 cells that were searched again from another seed, two ended lower, by 1 and 4 meV per formula unit. "], "doubts": ["Some of these results are doubtful; see the notes after them."], "static_permittivity_normal_to_the_layers": {"r²SCAN+rVV10": 62.8, "PBEsol": 66.4, "LDA": 122}, "static_permittivity_along_a_b_c": {"r²SCAN+rVV10": [82.7, 82.7, 310], "PBEsol": [87.3, 87.3, 273], "LDA": [167, 167, 670]}, "mean_static_permittivity": {"r²SCAN+rVV10": 158, "PBEsol": 149, "LDA": 334}, "principal_static_permittivities": {"r²SCAN+rVV10": [54.5, 103, 318], "PBEsol": [57.6, 108, 282], "LDA": [113, 212, 680]}, "optical_permittivity_along_a_b_c": {"PBEsol on the r²SCAN+rVV10 structure": [6.03, 6.03, 6.26], "PBEsol": [6.03, 6.03, 6.24], "LDA": [6.28, 6.28, 6.44]}, "normal to the layers": {"static_permittivity's_numerical_range": {"r²SCAN+rVV10": [60.6, 65.3], "PBEsol": [64.0, 69.1], "LDA": [115, 130]}, "permittivity_between_fields_of_±1_MV_per_cm": {"r²SCAN+rVV10": 70.4, "PBEsol": 74.7, "LDA": 311}, "polarisation_gained_in_each_field_uC_per_cm2": {"r²SCAN+rVV10": [7.56, 4.72], "PBEsol": [8.08, 4.98], "LDA": [47.6, 7.24]}, "energy_stored_in_each_field_J_per_cm3": {"r²SCAN+rVV10": [4.28, 2.25], "PBEsol": [4.58, 2.37], "LDA": [3.23, 3.16]}}, "soft_mode_along_a_b_c_per_cm": {"r²SCAN+rVV10": [102, 102, 85], "PBEsol": [94, 94, 84], "LDA": [89, 89, 60]}, "its_share_of_the_ions'_permittivity": {"r²SCAN+rVV10": [0.14, 0.14, 0.82], "PBEsol": [0.17, 0.17, 0.65], "LDA": [0.39, 0.39, 0.94]}, "the_cell's_lowest_and_highest_optical_vibration_per_cm": {"PBEsol": [84, 796]}, "gap_eV": {"r²SCAN+rVV10": 2.45, "PBEsol": 2.06, "LDA": 1.92, "HSE06": 3.56, "dielectric-dependent hybrid": 3.52}, "dielectric-dependent_hybrid's_share_of_exact_exchange": 0.164, "space_group": {"r²SCAN+rVV10": "Pm, with a polar distortion", "PBEsol": "Pm, with a polar distortion", "LDA": "Pm, with a polar distortion"}, "a_b_c_A": {"r²SCAN+rVV10": [3.96, 3.96, 3.931], "PBEsol": [3.95, 3.95, 3.924], "LDA": [3.907, 3.907, 3.891]}, "angles_deg": {"r²SCAN+rVV10": [90.1, 90.1, 89.9], "PBEsol": [90.1, 90.1, 89.9], "LDA": [90.0, 90.0, 89.9]}, "volume_per_formula_unit_A3": {"r²SCAN+rVV10": 61.64, "PBEsol": 61.22, "LDA": 59.39}, "mean_polar_shift_of_Ti_along_a_b_c_A": {"r²SCAN+rVV10": [-0.089, -0.089, 0.039], "PBEsol": [-0.089, -0.089, 0.044], "LDA": [-0.06, -0.06, 0.02]}, "polarisation_of_the_ions'_shifts_by_formal_charges_uC_per_cm2": {"r²SCAN+rVV10": 18.2, "PBEsol": 19.0, "LDA": 12.9}, "mean_angle_at_the_anions_that_join_octahedra_deg": {"r²SCAN+rVV10": 174.1, "PBEsol": 173.9, "LDA": 175.9}, "saddles_that_it_left": {"PBEsol": ["Pmm2, with a vibration of 21i per cm, for a gain of 0.17 meV per formula unit"]}, "what_explains_them_in_r²SCAN+rVV10": {"by_element": {"Sr": {"mean_bond_A": 2.771, "shortest_bond_A": 2.692, "coordination": 11.8, "largest_shift_A": 0.11, "mean_PBEsol_born_charge_along_a_b_c_e": [2.61, 2.61, 2.57]}, "Ba": {"mean_bond_A": 2.806, "shortest_bond_A": 2.75, "coordination": 11.9, "largest_shift_A": 0.07, "mean_PBEsol_born_charge_along_a_b_c_e": [2.77, 2.77, 2.74]}, "Ti": {"mean_bond_A": 1.956, "shortest_bond_A": 1.881, "coordination": 5.6, "largest_shift_A": 0.14, "mean_PBEsol_born_charge_along_a_b_c_e": [6.54, 6.54, 6.96]}, "O": {"largest_shift_A": 0.04, "mean_PBEsol_born_charge_along_a_b_c_e": [-3.07, -3.07, -3.21]}}, "framework's_bonds": {"ideal": 48, "lost": 0, "new": 0}, "valence_edge": {"over_the_mean_potential_at_the_oxygen_cores_eV": 122.15, "elements'_shares": {"O": 0.99}}, "conduction_edge": {"over_the_mean_potential_at_the_oxygen_cores_eV": 124.6, "elements'_shares": {"Ti": 0.93, "O": 0.05}}}, "changes": {"from": "perovskite SrTiO₃, stress-free", "1000 over the mean static permittivity": {"r²SCAN+rVV10": 4.8, "PBEsol": 3.6, "LDA": 1.5, "methods_agree_on_the_sign": "yes"}, "the gap, in eV": {"r²SCAN+rVV10": 0.07, "PBEsol": -0.06, "LDA": -0.06, "HSE06": 0.07, "dielectric-dependent hybrid": 0.1, "methods_agree_on_the_sign": "no"}}, "second_code": {"method": "PBEsol in Quantum ESPRESSO 7.5, with PseudoDojo's norm-conserving potentials at 100 Ry, on VASP's PBEsol structure and k-points. It has its own optical permittivity, Born charges and forces, with the ions free only along VASP's responses to fields. A negative inverse means that this structure is unstable there.", "1000_over_each_principal_static_permittivity": {"VASP": [3.5, 9.2, 17.4], "Quantum ESPRESSO": [3.9, 9.6, 17.6]}, "mean_optical_permittivity": {"VASP": 6.1, "Quantum ESPRESSO": 6.03}, "its_pressure_less_VASP's_GPa": -0.1}, "r²SCAN+rVV10_structure": {"cell_A": [[7.919, 0.009, -0.004], [0.009, 7.919, -0.004], [-0.004, -0.004, 7.863]], "fractional_positions": {"Sr": "0.9946 0.9946 0.0020; 0.9946 0.9946 0.5020; 0.4946 0.4946 0.0020; 0.4946 0.4946 0.5020", "Ba": "0.9979 0.4979 0.0010; 0.9979 0.4979 0.5010; 0.4979 0.9979 0.0010; 0.4979 0.9979 0.5010", "Ti": "0.2420 0.2420 0.2531; 0.2420 0.2420 0.7531; 0.2431 0.7431 0.2535; 0.2431 0.7431 0.7535; 0.7431 0.2431 0.2535; 0.7431 0.2431 0.7535; 0.7420 0.7420 0.2531; 0.7420 0.7420 0.7531", "O": "0.2545 0.2545 0.9980; 0.0047 0.2489 0.2486; 0.2489 0.0047 0.2486; 0.2545 0.2545 0.4980; 0.0047 0.2489 0.7486; 0.2489 0.0047 0.7486; 0.2526 0.7526 0.9979; 0.0050 0.7568 0.2486; 0.2568 0.5050 0.2486; 0.2526 0.7526 0.4979; 0.0050 0.7568 0.7486; 0.2568 0.5050 0.7486; 0.7526 0.2526 0.9979; 0.5050 0.2568 0.2486; 0.7568 0.0050 0.2486; 0.7526 0.2526 0.4979; 0.5050 0.2568 0.7486; 0.7568 0.0050 0.7486; 0.7545 0.7545 0.9980; 0.5047 0.7489 0.2486; 0.7489 0.5047 0.2486; 0.7545 0.7545 0.4980; 0.5047 0.7489 0.7486; 0.7489 0.5047 0.7486"}}, "notes_on_the_results": {"doubts": ["In the LDA a field of 1 MV/cm seems to switch the cell to another polarisation or form, which may even lie slightly lower, so the permittivity between the fields includes that jump, and may not be reversible.", "In r²SCAN+rVV10, PBEsol and the LDA the cell is polar, so its permittivity may be a frozen ferroelectric's, and far from that at room temperature."]}, "run_times": ["a search with the learned potential PET-MAD, 3 runs (20 to 40 atoms): 81 to 282 s each on 16 vCPUs (AMD EPYC).", "PBEsol permittivity and Born charges by perturbation theory in Quantum ESPRESSO (40 atoms): 2,082 s on 32 vCPUs (AMD EPYC).", "PBEsol forces on displaced atoms in Quantum ESPRESSO, 3 runs (40 atoms): 597 to 1,104 s each on 32 vCPUs (AMD EPYC, Intel Xeon)."]}